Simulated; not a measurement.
{"formula": "K2SO4", "space_group": "Pnma", "property": "dielectric response", "method": {"name": "r²SCAN perturbation theory, at 0 K", "program": "dft", "known_error": "In our tests against measurements, in r²SCAN, electronic permittivities of main-group and closed-shell compounds were typically 4% too high (65 crystals), and static ones under 20 were 4% off (85, mostly measured at room temperature)."}, "notes": ["The indices and the reflectance, at normal incidence, hold well below the gap and above the vibrations, and the polarisability is by Clausius and Mossotti's relation. A single permittivity is a mean over directions, and the single index and the reflectance follow from the mean electronic permittivity. The principal indices are listed lowest first, and the birefringence is their spread.", "Tensors have x along a and y in the plane of a and b, and a Born tensor is that of the atom at its site's listed position, with a row for each direction of the field. An element's sites are numbered in the structure's order.", "The listed frequencies are harmonic, at Γ and transverse, with each degenerate set given once. Stability away from Γ wasn't calculated.", "The remaining notes are on the crystal's structure and ground state.", "The gap in r²SCAN is typically 20 to 30% too narrow, by our tests."], "caution": "The crystal's structure or ground state is in some doubt; see the notes after the results.", "values": {"static_permittivity": 6.21, "electronic_permittivity": 2.28, "ionic_permittivity": 3.94, "refractive_index": 1.51, "principal_refractive_indices": [1.507, 1.509, 1.513], "birefringence": 0.006, "reflectance_below_the_gap": 0.041, "electronic_polarisability_Å3_per_formula_unit": 7.67, "static_permittivity_tensor": [[5.4, 0, 0], [0, 6.94, 0], [0, 0, 6.3]], "electronic_permittivity_tensor": [[2.29, 0, 0], [0, 2.28, 0], [0, 0, 2.27]], "born_charges_e": [{"site": "K1", "mean": 1.23, "tensor": [[1.17, 0, 0.01], [0, 1.25, 0], [0, 0, 1.28]]}, {"site": "K2", "mean": 1.19, "tensor": [[1.27, 0, -0.01], [0, 1.16, 0], [0.02, 0, 1.14]]}, {"site": "S", "mean": 3.23, "tensor": [[3.28, 0, -0.02], [0, 3.25, 0], [0.01, 0, 3.16]]}, {"site": "O1", "mean": -1.43, "tensor": [[-1.16, 0, -0.34], [0, -1.06, 0], [-0.33, 0, -2.06]]}, {"site": "O2", "mean": -1.39, "tensor": [[-2.19, 0, 0], [0, -0.97, 0], [-0.01, 0, -0.99]]}, {"site": "O3", "mean": -1.42, "tensor": [[-1.19, -0.31, 0.2], [-0.32, -1.82, 0.44], [0.16, 0.44, -1.27]]}], "infrared_active_frequencies_cm-1": [69, 85, 102, 107, 113, 121, 122, 128, 133, 135, 142, 150, 155, 161, 177, 186, 441, 444, 449, 601, 605, 607, 612, 612, 978, 978, 1100, 1102, 1120, 1142, 1163], "permittivity_that_each_adds": [0.01, 0.53, 0.01, 0.0, 0.43, 0.06, 0.22, 0.01, 0.0, 0.25, 0.37, 0.65, 0.27, 0.32, 0.4, 0.03, 0.0, 0.0, 0.0, 0.02, 0.03, 0.03, 0.0, 0.0, 0.0, 0.0, 0.09, 0.1, 0.09, 0.0, 0.0], "other_optical_frequencies_cm-1": [47, 50, 73, 76, 88, 90, 92, 96, 102, 102, 105, 108, 110, 111, 117, 118, 125, 126, 130, 139, 140, 145, 146, 146, 160, 161, 168, 172, 187, 440, 443, 445, 449, 450, 604, 605, 606, 608, 610, 616, 623, 979, 979, 1088, 1100, 1102, 1105, 1106, 1143, 1164], "highest_polar_longitudinal_frequency_cm-1": 1189}, "measured": ["Measured: highest zone-centre phonon 1146 cm⁻¹ (powder, Raman).", "Measured: refractive index 1.495 (at 589 nm).", "Measured: refractive index 1.494 (arcanite, at 589 nm).", "Measured: size of the birefringence 0.004.", "Measured: static permittivity 5.9 (298 K, at 60 MHz).", "Measured: static permittivity 6.4 (295 K, dielectric measurement at 2 MHz)."], "structure": {"cell": {"a": 7.459, "b": 5.74, "c": 10.038}, "sites": [["K", "4c", 0.0115, 0.25, 0.2013], ["K", "4c", 0.3295, 0.25, 0.9105], ["S", "4c", 0.2672, 0.25, 0.58], ["O", "4c", 0.2013, 0.25, 0.4399], ["O", "4c", 0.4652, 0.25, 0.5834], ["O", "8d", 0.1976, 0.0388, 0.6482]], "relaxed_in": "r²SCAN", "starting_structure": "a measured one from the Crystallography Open Database"}, "ground_state": {"method": "r²SCAN", "program": "dft", "energy_above_hull_meV_per_atom": 0, "magnetic_order": "none"}, "notes_on_the_results": {"notes": ["Of the 3.94 that the ions add to the mean permittivity, 0.65 comes from the vibration at 150 cm⁻¹ (kinetic energy 49% K and 43% O), 0.53 from that at 85 cm⁻¹ (85% O and 13% K) and 0.43 from that at 113 cm⁻¹ (53% K and 43% O). The polar vibrations' mean frequency, weighted by what each adds and taken over inverse squares, is 132 cm⁻¹.", "The lowest optical vibration's kinetic energy is 64% O, 24% K and 12% S, and the highest one's 54% O and 46% S.", "The structure's symmetry forbids piezoelectricity.", "The remaining notes are on the crystal's structure and ground state.", "Learned potentials relaxed some other structures of this formula and put them higher, and DFT didn't calculate them, so one may still be lower."]}, "run_times": {"this_property": ["r²SCAN DFPT Γ-point phonons, permittivity and Born charges with their ground state (28 atoms, 24 k-points, further k-points of its own for the field's response): 52 s on 16 vCPUs (AMD EPYC)."]}}